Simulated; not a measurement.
{"formula": "Ti3Fe2Cu", "space_group": "P4/mmm", "property": "Bader charges", "method": {"name": "r²SCAN, with Bader's analysis of the density", "program": "our DFT code", "known_error": "In our tests on over 100 crystals, our DFT code's and VASP's mean charges of an element differed by 0.01 e in the median, and by about 0.3 e at most, in perchlorates, where our DFT code's match a calculation with all the electrons."}, "notes": ["A Bader charge is not an oxidation state: in a salt it's usually smaller, and in an alloy it also counts how the atoms share the space.", "Our own script averages the atoms' charges, and gives any maximum of the density on a bond between two like atoms of a non-metal or metalloid to those atoms.", "Electrons between the atoms, as in an electride, count as an atom's unless the density has a maximum there.", "The remaining notes are on the crystal's structure and ground state.", "r²SCAN puts the magnetic metals Cr, Fe and Co too low in energy beside many of their compounds, so one that has been made can seem unstable, most of all where that element is among its competing phases.", "r²SCAN can give a metal moments that are too large, or that the real one lacks, and can choose the wrong order."], "structure": {"cell": {"a": 3.017, "c": 9.021}, "sites": [["Ti", "1a", 0, 0, 0], ["Ti", "2g", 0, 0, 0.3233], ["Fe", "2h", 0.5, 0.5, 0.1681], ["Cu", "1d", 0.5, 0.5, 0.5]], "relaxed_in": "r²SCAN", "starting_structure": "a calculated one from the Alexandria database"}, "values": {"mean_charges_e": {"Ti": 1.24, "Fe": -1.28, "Cu": -1.14}, "mean_basin_volumes_Å3": {"Ti": 10.3, "Fe": 16.9, "Cu": 17.2}}, "ground_state": {"method": "r²SCAN", "program": "our DFT code", "energy_above_hull_meV_per_atom": 27, "magnetic_order": "ferrimagnetic"}, "run_times": {"this_property": ["Our DFT code, r²SCAN single point with Bader charges (6 atoms, 1,024 k-points, spin-polarised): 68 s on 4 vCPUs (AMD EPYC)."]}}